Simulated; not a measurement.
{"formula": "Ti5Se8", "space_group": "C2/m", "property": "altermagnetism and spin splitting", "method": {"name": "r²SCAN", "program": "dft", "known_error": "Its classing of a given order agreed with a second analysis for all 137 antiferromagnets in our tests, so it is as sure as the calculated order and structure."}, "notes": ["The remaining notes are on the crystal's structure and ground state.", "Without a U, r²SCAN can turn an insulating sulfide or selenide with moments into a metal, as r²SCAN did GaV₄S₈ in our tests, though most such metals had no gap in HSE06 either.", "r²SCAN can give a metal moments that are too large, or that the real one lacks, and can choose the wrong order."], "structure": {"cell": {"a": 11.985, "b": 7.278, "c": 8.583, "beta": 133.26}, "sites": [["Ti", "2a", 0, 0, 0], ["Ti", "4h", 0, 0.2788, 0.5], ["Ti", "4i", 0.2522, 0, 0.0124], ["Se", "4i", 0.035, 0, 0.3329], ["Se", "4i", 0.4571, 0, 0.6769], ["Se", "8j", 0.2079, 0.2511, 0.1724]], "relaxed_in": "r²SCAN", "starting_structure": "a calculated one, made by putting other elements into a structure from the Materials Project or the Crystallography Open Database and relaxing it with the learned potential PET-OMat"}, "values": {"is_altermagnet": false, "largest_spin_moment_within_a_sphere_μB": 0.49}, "ground_state": {"method": "r²SCAN", "program": "dft", "energy_above_hull_meV_per_atom": 0, "magnetic_order": "antiferromagnetic"}, "notes_on_the_results": {"notes": ["In the calculated order, spins are parallel out to 3.22 Å, and opposed in all of the Ti2–Ti2 pairs at 4.06 Å. An element's sites are numbered as they come in the structure. The real crystal's pattern can be another.", "It isn't an altermagnet, since a translation takes one spin's atoms to the other's, which makes the two spins' bands the same at every k-point. None of the orders that were searched is one."]}}